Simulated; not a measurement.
{"formula": "HgBr2", "space_group": "P-3m1", "property": "effective masses", "method": {"name": "r²SCAN+rVV10 without spin–orbit coupling or phonons, as the bare bands' conductivity masses, averaged over each edge's carriers at 300 K", "program": "The DFT code and BoltzTraP2 26.3.1", "known_error": "In our tests against HSE06 with spin–orbit coupling, r²SCAN's mean masses were 8% off for the electrons of 12 semiconductors and 13% off for the holes of nine, which were mostly too light."}, "notes": ["A carrier's mass is the harmonic mean over directions.", "The distance to the next band is the least at one k-point, among the states within 0.1 eV of the edge.", "Spin–orbit coupling on its heavy atoms can change the masses markedly.", "Spin–orbit coupling splits a degenerate valence top, and can make the holes' density-of-states mass lighter.", "The remaining notes are on the crystal's structure and ground state.", "The gap of a halide in r²SCAN+rVV10 is typically 25 to 35% too narrow, by our tests.", "With spin–orbit coupling a gap in r²SCAN+rVV10 is usually too narrow, so it needn't be nearer the real one than the gap without."], "structure": {"cell": {"a": 4.036, "c": 6.243}, "sites": [["Hg", "1a", 0, 0, 0], ["Br", "2d", "1/3", "2/3", 0.2551]], "relaxed_in": "r²SCAN+rVV10", "starting_structure": "a calculated one from the Materials Project"}, "values": {"electron_mass_mₑ": 0.27, "electron_mass_within_layers_mₑ": 0.27, "electron_density_of_states_mass_mₑ": 0.26, "effective_density_of_conduction_states_at_300_K_per_cm3": 3.4e+18, "conduction_bottom_at": "Γ", "distance_to_the_next_conduction_band_eV": 3.53, "hole_mass_mₑ": 1.1, "hole_masses_by_direction_mₑ": {"in the ab plane": 0.92, "along c": 2.2}, "hole_density_of_states_mass_mₑ": 4.4, "effective_density_of_valence_states_at_300_K_per_cm3": 2.3e+20, "valence_top_at": "A", "distance_to_the_next_valence_band_eV": 0.0}, "ground_state": {"method": "r²SCAN+rVV10", "program": "dft", "energy_above_hull_meV_per_atom": 19, "magnetic_order": "none"}, "notes_on_the_results": {"notes": ["Two bands meet at the valence top, to within 5 meV.", "The remaining notes are on the crystal's structure and ground state.", "The crystal's relaxation began in space group P3 with 9 atoms in the primitive cell, and ended within 0.03 Å of the higher symmetry of space group P-3m1.", "The crystal lies 19 meV per atom above another structure of this formula, a measured one (COD 1536375) in space group Cmc2_1."]}, "run_times": {"this_property": ["r²SCAN+rVV10 single point with band energies, 5 runs (3 atoms, 144 k-points): from 7 s (bands at 80 k-points) to 14 s (bands at 320 k-points) on 4 vCPUs (AMD EPYC), summing to 48 s.", "BoltzTraP2, band interpolation and Boltzmann transport (3 atoms, 3 bands, 587 irreducible k-points): 11 s on 4 vCPUs (AMD EPYC).", "Together these used 3.9 vCPU-minutes."]}}